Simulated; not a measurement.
{"material": "amorphous Hf₇₁Al₁₉Zr₁₀ oxide", "nominal_atomic_percent": {"Al": 6.54, "Hf": 24.44, "O": 65.58, "Zr": 3.44}, "how_its_cells_were_made": "The learned potential PET-MAD-S 1.6 cooled 6 melts of about 99 atoms (starting temperature 4000 to 4400 K) at 88 to 97 K/ps, with its pressure corrected to DFT's, to 45% of their starting temperature, and then to 300 K in a few ps. VASP, in r²SCAN+rVV10 without spin, then relaxed each glass's atoms and volume at 0 K. Springs kept the hot anions from pairing. So fast a quench leaves more disorder than a real glass has, and the composition may really crystallise or unmix.", "cell": "Number 5 of 6. One cell's values scatter about the glass's.", "atoms_in_the_cell": {"Al": 6, "Hf": 25, "O": 65, "Zr": 3}, "structure": {"method": "A learned potential's quench, last relaxed in r²SCAN+rVV10 by our DFT code.", "cubic_cell_side_angstrom": 10.64, "positions_angstrom": {"Al": [[8.84, 6.91, 8.86], [0.93, 10.4, 2.38], [1.38, 8.17, 3.78], [1.46, 3.59, 1.29], [4.94, 4.29, 0.42], [2.06, 2.56, 4.24]], "Hf": [[3.78, 6.75, 9.04], [7.22, 4.97, 2.99], [4.31, 6.82, 3.55], [0.77, 1.2, 10.35], [9.09, 7.8, 3.04], [6.94, 7.5, 5.92], [4.56, 4.65, 6.01], [9.6, 2.59, 3.15], [0.2, 0.34, 5.34], [0.3, 3.13, 7.3], [2.58, 10.32, 8.2], [3.57, 8.25, 6.13], [8.49, 4.84, 6.07], [4.97, 1.15, 5.81], [8.36, 1.55, 8.37], [6.69, 7.29, 0.74], [9.31, 3.89, 0.03], [3.85, 1.58, 2.15], [1.36, 5.4, 4.65], [3.24, 3.4, 8.84], [6.35, 9.83, 2.65], [6.05, 9.04, 8.87], [9.43, 9.27, 10.61], [6.15, 1.6, 0.05], [7.9, 10.58, 5.61]], "O": [[10.57, 4.79, 6.03], [8.38, 3.66, 1.86], [1.2, 2.07, 5.81], [8.12, 6.37, 4.45], [9.64, 1.12, 6.82], [7.84, 2.64, 10.03], [10.27, 7.94, 9.0], [3.04, 8.49, 4.22], [10.26, 7.83, 1.08], [2.56, 6.11, 2.81], [1.08, 7.32, 5.47], [6.52, 5.44, 6.36], [6.91, 1.3, 6.74], [7.74, 8.9, 4.25], [8.79, 6.76, 7.1], [4.37, 10.22, 2.44], [2.87, 7.56, 0.08], [5.69, 7.72, 2.45], [5.09, 7.7, 7.44], [4.41, 2.79, 6.84], [0.12, 9.42, 3.75], [1.6, 4.28, 8.12], [9.64, 0.22, 9.36], [5.61, 6.98, 9.71], [1.85, 8.8, 2.07], [0.55, 5.0, 0.74], [8.67, 5.51, 9.82], [2.18, 2.79, 10.54], [5.38, 5.12, 3.98], [3.51, 5.05, 10.34], [8.19, 6.38, 1.94], [9.63, 9.34, 6.08], [6.88, 0.82, 1.72], [2.74, 4.02, 5.04], [8.23, 3.72, 4.37], [4.09, 9.41, 9.19], [6.01, 5.39, 1.25], [2.07, 1.57, 8.38], [4.3, 0.83, 0.16], [10.6, 2.55, 1.26], [3.7, 1.6, 4.27], [4.1, 10.27, 6.67], [1.45, 9.84, 6.57], [2.17, 0.59, 1.38], [7.83, 8.16, 9.68], [8.05, 8.93, 1.6], [0.27, 6.78, 3.24], [5.21, 2.94, 1.57], [2.39, 7.9, 7.82], [5.7, 9.13, 0.44], [5.18, 3.19, 9.67], [0.93, 1.17, 3.55], [9.09, 0.97, 4.27], [0.43, 3.81, 3.66], [4.01, 5.15, 7.83], [8.77, 3.46, 7.42], [6.8, 0.32, 9.21], [5.32, 7.96, 4.95], [3.42, 6.28, 5.45], [10.32, 10.63, 1.17], [6.21, 0.28, 4.45], [10.29, 2.67, 9.26], [7.14, 9.19, 7.03], [1.62, 10.0, 9.89], [2.56, 3.1, 2.54]], "Zr": [[3.47, 9.57, 0.63], [1.35, 6.82, 1.21], [0.22, 8.17, 7.06]]}}, "density": {"method": "The volume that VASP's r²SCAN+rVV10 gave after the learned potential's quench.", "known_error": "It was 4% from the measured density (root mean square) in 45 oxide glasses and dense films.", "g_per_cm3": 8.19}, "thermal_conductivity": {"method": "Calculated by the harmonic theory of Allen and Feldman, in r²SCAN+rVV10 without spin, by our plane-wave PAW DFT code. That relaxed the cell's atoms again at its volume, to 0.003 eV/Å, and found its force constants by perturbation theory, at 500 eV and Γ. They were interpolated to 4×4×4 wavevectors, with the long-ranged forces of the Born charges. A mode's diffusivity sums its couplings to the others by the heat flux, and we gave that sum's delta function a Gaussian's standard deviation of 1.2 meV, which is four spacings of the lower half of the modes. The modes have Bose–Einstein statistics, and the structure is frozen at every temperature. Anharmonicity, the long free paths of sound waves, any electrons' heat and a film's interfaces are left out.", "known_error": "It usually reads low, and it failed its check on films. For about 55 bulk oxide glasses at room temperature, it gave a median 0.8 of the measured value, and 0.65 to 1.1 for eight in ten. About a quarter of those were measured as diffusivities, which we multiplied by our own heat capacities. For 19 oxide and nitride films the median was 0.8 too, but that range was 0.5 to 1.6, and it predicted the changes between one laboratory's films no better than assuming none. In–Zn and In–Ga–Zn oxides read 0.45 to 0.75, and no oxide of Hf or Zr could be checked. Other temperatures are nearly unchecked, and the cold values can be much lower still, as Si₃N₄'s was at 100 K.", "at_300_k_w_per_m_k": 0.84, "along_x_y_and_z_at_300_k_w_per_m_k": [0.809, 0.84, 0.872], "by_temperature_w_per_m_k": {"100 K": 0.381, "150 K": 0.543, "200 K": 0.672, "250 K": 0.769, "300 K": 0.84, "400 K": 0.932, "500 K": 0.983, "600 K": 1.01}}, "dielectric_response": {"method": "Perturbation theory in r²SCAN+rVV10 by our DFT code, on a shifted 2×2×2 mesh, with the ions' part from the harmonic modes at Γ. One soft mode can dominate that part in a cell.", "known_error": "These weren't themselves checked against measurements. In 356 oxide cells both constants were a median 2% above those of a method in VASP, whose static constant erred by about 25% against measured oxides. That one was 1.6 to 1.8 times too high for five of nine films with much La or Zr, and only 0.4 to 0.6 of the four highest measured constants, those of Nb₂O₅, SrTa₂O₆, LaLuO₃ and a bismuth borate.", "electronic_dielectric_constant": 4.15, "static_dielectric_constant": 17.3, "mean_born_charges_e": {"Al": 2.93, "Hf": 4.93, "O": -2.39, "Zr": 4.92}}, "run_times": ["r²SCAN+rVV10 relaxation, perturbation theory with a field and Allen–Feldman sums in our DFT code (99 atoms): 888 s on 16 vCPUs (AMD EPYC)."]}